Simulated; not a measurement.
{"material": "amorphous SiTiO₄ on 4H-SiC", "family": "amorphous insulators on GaN and silicon carbide", "design": {"channel": "4H-SiC", "host": "Si", "guest": "Ti", "share": 0.5, "nitrogen": 0}, "what": "one cell of amorphous SiTiO₄", "formula": "Ti18O72Si18", "method": "Quenched from the melt with the learned potential PET-MAD, which also gave the vibrations, and relaxed with its cell in r²SCAN (our DFT code). The gap with vibrations is from one snapshot, so its difference from the gap at rest is noisy. A gap is at Γ. It passes over one filled level for every 20 anions, and up to as many empty ones that are spread over fewer than ten atoms. The optical permittivity is from r²SCAN in VASP.", "check_against_measurements": {"summary": "Barriers for holes were compared with 18 photoemission values from three groups, mostly of simple oxides on GaN. A change of insulator within one group's values was 0.63 eV off, against 1.03 eV for predicting no change, but among the metal oxides alone it was hardly better than predicting no change. Barriers for electrons failed the same check (1.6 eV off, no better than no change), and oxynitrides, the interface's own dipole and the other properties are unchecked.", "properties": {"barrier for holes": {"bar": "missed, with an error in a change of 0.63 eV, where 0.5 was allowed and predicting no change gives 1.03", "least_change_taken_as_resolved": "0.65 eV"}}, "failed": {"barrier for electrons": "an error in a change of 1.63 eV, against a bar of 0.50 and 1.60 for predicting no change"}}, "caveats": ["The hybrid's gaps of these glasses can miss those of real films by about 2 eV either way. Silica's is 9.9 eV against a measured 8.9 (Afanas'ev and Stesmans, 2000), and MgO's barriers on GaN are 2.3 eV for holes and 0.1 for electrons, against a measured 1.2 and 2.8 (Supardan and colleagues, 2019)."], "caution": "Some of these results are doubtful; see the notes after them.", "quench_ps": 13.8, "partly_crystallised": false, "density_g_cm3": 2.256, "optical_permittivity_zz": 2.708, "gap_ev": {"r2scan": 4.262, "hse06": 5.479, "dielectric_dependent_pbe0": 7.51, "dielectric_dependent_pbe0_with_vibrations": 7.221}, "cations": {"Si": {"anions_around": 4.0, "median_bond_angstrom": 1.626}, "Ti": {"anions_around": 4.278, "median_bond_angstrom": 1.817}}, "largest_force_left_ev_angstrom": 0.063, "structure_from_learned_potential": {"lattice_angstrom": [[12.212, 0.0, 0.0], [0.0, 12.212, 0.0], [0.0, 0.0, 12.212]], "sites_fractional": [["Si", 0.5392, 0.172, 0.4263], ["O", 0.7638, 0.7257, 0.9046], ["O", 0.8576, 0.7673, 0.6569], ["Si", 0.9369, 0.321, 0.8003], ["O", 0.8857, 0.0289, 0.3451], ["O", 0.0194, 0.2494, 0.2388], ["O", 0.9311, 0.5568, 0.2876], ["Ti", 0.3378, 0.6664, 0.5058], ["O", 0.5815, 0.29, 0.4699], ["O", 0.1347, 0.4259, 0.3082], ["O", 0.4844, 0.0958, 0.5196], ["O", 0.2352, 0.4246, 0.9219], ["O", 0.2647, 0.2254, 0.5378], ["O", 0.8437, 0.3879, 0.1577], ["Ti", 0.6669, 0.211, 0.0814], ["Si", 0.1885, 0.3158, 0.8592], ["Ti", 0.0396, 0.6611, 0.912], ["O", 0.8628, 0.2091, 0.7978], ["Si", 0.6552, 0.855, 0.1326], ["Ti", 0.4276, 0.2623, 0.2111], ["O", 0.4564, 0.2548, 0.8891], ["Si", 0.3671, 0.1773, 0.9533], ["Ti", 0.808, 0.8973, 0.6045], ["O", 0.05, 0.8858, 0.3934], ["O", 0.612, 0.1024, 0.999], ["O", 0.6034, 0.1445, 0.7659], ["O", 0.6148, 0.3529, 0.7703], ["Ti", 0.0406, 0.5164, 0.3769], ["O", 0.855, 0.4114, 0.8541], ["O", 0.8151, 0.2818, 0.3662], ["O", 0.1682, 0.3497, 0.1179], ["O", 0.0761, 0.0947, 0.4393], ["Si", 0.1962, 0.7515, 0.7128], ["Si", 0.6019, 0.6472, 0.2679], ["O", 0.5585, 0.8978, 0.0519], ["Ti", 0.5476, 0.9865, 0.9341], ["O", 0.9631, 0.3616, 0.6765], ["O", 0.9615, 0.7698, 0.9802], ["O", 0.4813, 0.5972, 0.2558], ["Ti", 0.1191, 0.7817, 0.4748], ["Si", 0.8352, 0.7455, 0.0139], ["O", 0.3779, 0.9362, 0.6101], ["Si", 0.5254, 0.2541, 0.7745], ["Ti", 0.7528, 0.1351, 0.7265], ["Ti", 0.3429, 0.9717, 0.7505], ["Ti", 0.7309, 0.2846, 0.4871], ["O", 0.0543, 0.3097, 0.8624], ["Si", 0.8663, 0.6428, 0.7019], ["O", 0.2452, 0.8651, 0.764], ["O", 0.9868, 0.4212, 0.4749], ["Ti", 0.7067, 0.41, 0.8745], ["Ti", 0.7383, 0.9983, 0.3509], ["Si", 0.3056, 0.2289, 0.6651], ["O", 0.6923, 0.5509, 0.2548], ["Ti", 0.8238, 0.5314, 0.1903], ["O", 0.2897, 0.107, 0.7161], ["O", 0.7871, 0.1651, 0.158], ["O", 0.449, 0.1755, 0.3303], ["O", 0.6573, 0.9203, 0.8533], ["O", 0.4729, 0.9031, 0.7978], ["O", 0.9445, 0.6229, 0.8072], ["O", 0.266, 0.7836, 0.4514], ["O", 0.8358, 0.6311, 0.0823], ["O", 0.3017, 0.0238, 0.4249], ["O", 0.1522, 0.6942, 0.824], ["O", 0.7615, 0.1796, 0.5881], ["O", 0.6477, 0.5412, 0.9156], ["O", 0.2249, 0.2262, 0.2946], ["O", 0.6257, 0.7112, 0.3824], ["O", 0.2746, 0.6669, 0.644], ["Ti", 0.8717, 0.263, 0.2321], ["O", 0.9131, 0.5668, 0.6053], ["O", 0.5774, 0.7186, 0.8038], ["O", 0.6722, 0.9382, 0.2351], ["O", 0.0867, 0.565, 0.0173], ["O", 0.6564, 0.1168, 0.388], ["O", 0.1033, 0.7883, 0.6231], ["O", 0.3962, 0.051, 0.9136], ["O", 0.6938, 0.3198, 0.9859], ["O", 0.289, 0.5504, 0.1614], ["O", 0.4904, 0.9024, 0.4299], ["O", 0.7935, 0.9955, 0.7122], ["O", 0.2426, 0.2093, 0.9188], ["O", 0.7271, 0.8999, 0.4647], ["O", 0.6174, 0.735, 0.1707], ["O", 0.6343, 0.8476, 0.64], ["Si", 0.5892, 0.8455, 0.7661], ["Si", 0.6799, 0.6457, 0.8426], ["O", 0.393, 0.3978, 0.2592], ["O", 0.7439, 0.5995, 0.7345], ["O", 0.5696, 0.2717, 0.1745], ["O", 0.9258, 0.9648, 0.5437], ["Si", 0.9855, 0.9969, 0.429], ["O", 0.7846, 0.403, 0.5572], ["Si", 0.41, 0.9879, 0.494], ["Si", 0.1361, 0.3111, 0.2405], ["Ti", 0.2163, 0.1444, 0.4233], ["Si", 0.9108, 0.4367, 0.5814], ["O", 0.476, 0.7053, 0.5373], ["O", 0.3263, 0.5643, 0.392], ["O", 0.7767, 0.8444, 0.0789], ["O", 0.0895, 0.644, 0.4341], ["Si", 0.3683, 0.5288, 0.2688], ["O", 0.3782, 0.1979, 0.0841], ["O", 0.229, 0.3144, 0.7322], ["Ti", 0.5795, 0.8013, 0.4906], ["Ti", 0.2017, 0.4803, 0.0574], ["O", 0.4343, 0.2638, 0.6777]]}, "structure_after_r2scan": {"lattice_angstrom": [[12.141, 0.062, -0.344], [0.062, 12.547, -0.226], [-0.344, -0.226, 12.188]], "sites_fractional": [["Si", 0.5377, 0.1664, 0.4192], ["O", 0.7664, 0.7205, 0.9099], ["O", 0.8577, 0.7679, 0.6607], ["Si", 0.9328, 0.3271, 0.8018], ["O", 0.8771, 0.0087, 0.3454], ["O", 0.0133, 0.2613, 0.2402], ["O", 0.9462, 0.5616, 0.2979], ["Ti", 0.3374, 0.6674, 0.5119], ["O", 0.5793, 0.2831, 0.4648], ["O", 0.1432, 0.4204, 0.3236], ["O", 0.4841, 0.0969, 0.511], ["O", 0.2394, 0.417, 0.9288], ["O", 0.2478, 0.2196, 0.5348], ["O", 0.837, 0.3992, 0.1625], ["Ti", 0.6647, 0.217, 0.0722], ["Si", 0.1881, 0.3132, 0.8596], ["Ti", 0.0475, 0.6699, 0.9141], ["O", 0.8625, 0.2163, 0.7947], ["Si", 0.6523, 0.8441, 0.1338], ["Ti", 0.4414, 0.2659, 0.2068], ["O", 0.458, 0.2502, 0.8803], ["Si", 0.3728, 0.1772, 0.9447], ["Ti", 0.8112, 0.8973, 0.6096], ["O", 0.0415, 0.8684, 0.3963], ["O", 0.6114, 0.1011, 0.9962], ["O", 0.6065, 0.1519, 0.753], ["O", 0.6056, 0.3558, 0.7661], ["Ti", 0.0505, 0.5099, 0.3923], ["O", 0.8496, 0.4124, 0.859], ["O", 0.8086, 0.2751, 0.3608], ["O", 0.1595, 0.3545, 0.1239], ["O", 0.0695, 0.0775, 0.4347], ["Si", 0.2011, 0.7595, 0.7191], ["Si", 0.6025, 0.649, 0.2673], ["O", 0.5602, 0.892, 0.0469], ["Ti", 0.5515, 0.9814, 0.9344], ["O", 0.9554, 0.3708, 0.6817], ["O", 0.9648, 0.7667, 0.9921], ["O", 0.4873, 0.5882, 0.2531], ["Ti", 0.1193, 0.7729, 0.4804], ["Si", 0.8398, 0.74, 0.0227], ["O", 0.3795, 0.9473, 0.6061], ["Si", 0.5227, 0.2544, 0.7663], ["Ti", 0.7547, 0.1389, 0.7185], ["Ti", 0.3451, 0.9792, 0.7475], ["Ti", 0.7302, 0.2816, 0.482], ["O", 0.0538, 0.3128, 0.8644], ["Si", 0.8653, 0.646, 0.7008], ["O", 0.2503, 0.875, 0.7638], ["O", 0.9847, 0.4201, 0.4801], ["Ti", 0.7002, 0.4125, 0.8739], ["Ti", 0.731, 0.9878, 0.3578], ["Si", 0.2956, 0.2264, 0.6624], ["O", 0.7033, 0.5637, 0.2627], ["Ti", 0.8316, 0.5398, 0.1993], ["O", 0.2858, 0.1096, 0.7134], ["O", 0.7949, 0.1778, 0.1368], ["O", 0.4494, 0.1716, 0.3159], ["O", 0.6639, 0.9195, 0.8569], ["O", 0.4772, 0.9057, 0.7937], ["O", 0.9494, 0.6278, 0.8069], ["O", 0.2652, 0.7824, 0.4582], ["O", 0.8429, 0.63, 0.0892], ["O", 0.2977, 0.0245, 0.4158], ["O", 0.1575, 0.7108, 0.8303], ["O", 0.7666, 0.1803, 0.5816], ["O", 0.6451, 0.5454, 0.9045], ["O", 0.2151, 0.2198, 0.2948], ["O", 0.6208, 0.7177, 0.3822], ["O", 0.2819, 0.6774, 0.653], ["Ti", 0.8661, 0.2747, 0.2284], ["O", 0.9069, 0.568, 0.6035], ["O", 0.5793, 0.7233, 0.7993], ["O", 0.6633, 0.9251, 0.2402], ["O", 0.0912, 0.5679, 0.0108], ["O", 0.6541, 0.1103, 0.3852], ["O", 0.1035, 0.7905, 0.6265], ["O", 0.3998, 0.0524, 0.9061], ["O", 0.6816, 0.3258, 0.9822], ["O", 0.2878, 0.5451, 0.166], ["O", 0.485, 0.9028, 0.4283], ["O", 0.7939, 0.0006, 0.7124], ["O", 0.2446, 0.2081, 0.9143], ["O", 0.7226, 0.8981, 0.4725], ["O", 0.6092, 0.7292, 0.1668], ["O", 0.6359, 0.8489, 0.6418], ["Si", 0.5928, 0.8461, 0.7655], ["Si", 0.6805, 0.6469, 0.8381], ["O", 0.3983, 0.396, 0.2612], ["O", 0.7437, 0.6052, 0.73], ["O", 0.5847, 0.2751, 0.1814], ["O", 0.9272, 0.958, 0.5475], ["Si", 0.9812, 0.9803, 0.4309], ["O", 0.78, 0.4033, 0.5498], ["Si", 0.4076, 0.9913, 0.4894], ["Si", 0.1348, 0.3129, 0.2446], ["Ti", 0.2039, 0.1368, 0.4165], ["Si", 0.9059, 0.4398, 0.5811], ["O", 0.475, 0.7136, 0.5399], ["O", 0.337, 0.5664, 0.3932], ["O", 0.7766, 0.833, 0.0909], ["O", 0.1109, 0.6292, 0.4577], ["Si", 0.3748, 0.5245, 0.2721], ["O", 0.3915, 0.2032, 0.0757], ["O", 0.2225, 0.3116, 0.7323], ["Ti", 0.5753, 0.8051, 0.4916], ["Ti", 0.1983, 0.4764, 0.0597], ["O", 0.425, 0.2618, 0.67]]}, "notes_on_the_results": {"known_limit": "Against 12 measured cases on GaN and SiC, ten of this method's conduction edges were within about 0.8 eV, as often high as low. MgO's was about 3 eV too low, and that of an oxide of Al and Ti 1.5 eV too high. So a change in the barrier for electrons between insulators was no better than predicting none. "}, "run_times": ["r²SCAN and HSE06 on the channel's crystal in our DFT code (8 atoms): 8 s on 16 vCPUs (Intel Xeon).", "melt, quench and vibrations of the glass with PET-MAD, 6 runs (108 atoms): 1,523 to 1,794 s each on 4 vCPUs (AMD EPYC).", "r²SCAN relaxation of the glass in our DFT code, 6 runs (108 atoms): 120 to 545 s each on 16 vCPUs (AMD EPYC, Intel Xeon).", "levels of the glass in our DFT code, once with HSE06 and twice with dielectric-dependent PBE0, 6 runs (108 atoms): 301 to 599 s each on 16 vCPUs (AMD EPYC, Intel Xeon).", "melt and quench of the insulator on the channel with PET-MAD, 10 runs (282 atoms): 758 to 1,489 s each on 16 vCPUs (AMD EPYC, Intel Xeon).", "r²SCAN relaxation of the stack in our DFT code, 10 runs (378 atoms): 157 to 323 s each on 16 vCPUs (AMD EPYC, Intel Xeon)."]}